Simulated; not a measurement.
{"material": "rock-salt BaO with 2 Ca for Ba in 16 formula units, with its cations in a quasi-random order, stress-free", "wanted": "its permittivity, soft modes and gap, as a capacitor's dielectric", "series": ["rock-salt MO with 2 Ca for M in 16 formula units, with its cations in a quasi-random order, stress-free: M changes", "rock-salt BaO with 2 M for Ba in 16 formula units, with its cations in a quasi-random order, stress-free: M changes", "rock-salt BaO with n times 1 Ca for Ba, with its cations in a quasi-random order, stress-free: the share changes"], "method": "Plane-wave PAW DFT in VASP 6.6.1 (a patched build, r10), at 0 K and without spin, in a neutral periodic cell, Ba₁₄Ca₂O₁₆. It has a cutoff of 600 eV, mostly the GW potentials, a correction for Pulay stress, and 16 k-points, moved a quarter of a step off Γ. Its cations' order is the one in that cell whose pair correlations are nearest to a random alloy's. The learned potential PET-MAD searched for distortions from 34 shaken starts, and PBEsol relaxed its lowest minimum. Each functional relaxed the atoms and the lattice itself, and went on downhill wherever a vibration at Γ was unstable, alone or with a strain, whose stiffness was taken from the learned potential. So only distortions with this cell's period were tried. Force constants are by central differences: along all 93 directions in PBEsol, and along the soft and polar ones (37 in r²SCAN+rVV10 and 37 in the LDA) in the others, with PBEsol's between the rest. Optical permittivities and Born charges are by perturbation theory, which VASP doesn't have for meta-GGAs. So each permittivity that is labelled r²SCAN+rVV10 has that functional's structure and forces, but PBEsol's optical part and Born charges on that structure. For fields of 1 MV/cm, the atoms are relaxed at fixed strain under the field's forces on their zero-field Born charges, with the symmetry that the field leaves. Gaps are on a finer mesh through Γ. A hybrid's is for the r²SCAN+rVV10 structure, as PBEsol's gap there plus the hybrid's change from it on a coarse mesh. The dielectric-dependent hybrid is PBE0 with its share of exact exchange set to 1 over PBEsol's mean optical permittivity there.", "definitions": "Permittivities are relative and at fixed strain, for one domain with classical ions at 0 K, and have no part from moving walls, hopping defects or carriers. a, b and c are the conventional axes of the ideal rock-salt structure, as this cell deforms them. Where it shears them, values along a, b and c are along the three perpendicular directions that lie nearest to them. A mean is a third of the trace. A numerical range is for every force constant being 0.1 eV/Å² stiffer or softer, and a permittivity is given as over a value where a direction that carries a dipole is too flat to resolve. The permittivity between two fields is the change in electric displacement over the change in field, each applied to the relaxed cell. An axis's soft mode is the lowest transverse vibration that gives at least a tenth of the ions' permittivity along it, or else the one that gives most. Where several give about a tenth, a slight change in the forces can change which that is. A negative frequency is an imaginary one. A polar distortion is one that allows a polarisation which the ions on their ideal sites wouldn't, and may be only a dopant's off-centring. Shifts are from the nearest ideal sites, less the anions' mean shift. Their polarisation has no part from the electrons, and includes that of the atoms that move around a dopant or vacancy, which isn't ferroelectricity. Space groups hold within 0.012 Å, and coordinations are Hoppe's effective ones. A cell's framework is the bonds of the cations on Ba's sites, up to 1.3 times each one's mean length. The cell counts as its phase while it keeps most of the ideal framework's bonds, gains few others, and keeps roughly its shape, so it may be tilted, distorted, or rebuilt around a dopant.", "known_errors": ["Against measurements, where the first method is judged by marks that were set beforehand. In these checks alone, a cell with any polar distortion counts as having a 1/ε of 0, since none of the measured crystals is ferroelectric.", "1/ε of rock-salt oxides at room temperature, in r²SCAN+rVV10, PBEsol and the LDA: 4 values are off by a mean 20%, 32% and 29%, or with signs −18%, −32% and −27% (mark 20%). That passes.", "1/ε between undoped oxides or their axes, in r²SCAN+rVV10, PBEsol and the LDA: 20 changes are off by 23%, 24% and 26% of their mean size (mark 50%); the sign is right in 20, 20 and 20 of 20 (mark 80%). That passes. Scored again afterwards, with each polar cell's own permittivity: 20 changes are off by 24%, 26% and 26% of their mean size; the sign is right in 20, 19 and 20 of 20.", "1/ε with doping or alloying, in rutile, perovskites and MgO, where Al in rutile has only a sign, in r²SCAN+rVV10, PBEsol and the LDA: 7 changes are off by 132%, 122% and 136% of their mean size (mark 50%); the sign is right in 8, 5 and 7 of 10 (mark 80%). That misses. Scored again afterwards, with each polar cell's own permittivity: 7 changes are off by 62%, 72% and 63% of their mean size; the sign is right in 8, 6 and 7 of 10.", "The permittivity in a field has no check against measurements for such oxides.", "Undoped oxides' soft modes at room temperature, in r²SCAN+rVV10, PBEsol and the LDA: 11 values are off by a mean 17%, 27% and 15%, or with signs −14%, −27% and −9% (mark 15%). That misses.", "Undoped oxides' lattice constants at room temperature, in r²SCAN+rVV10, PBEsol and the LDA: 12 values are off by a mean 0.2%, 0.3% and 1.2%, or with signs −0.2%, −0.3% and −1.2% (mark 0.5%). That passes.", "Undoped oxides' optical permittivity, which for the first method is PBEsol's on its structure, in r²SCAN+rVV10, PBEsol and the LDA: 7 values are off by a mean 15%, 16% and 15%, or with signs 15%, 16% and 15% (mark 10%). That misses.", "Undoped oxides' gaps, mostly optical ones, in HSE06, the dielectric-dependent hybrid, r²SCAN+rVV10, PBEsol and the LDA: 18 values are off by a mean 8%, 6%, 29%, 42% and 40%, or with signs −2.6%, 3.0%, −29%, −42% and −40% (mark 10%); 11 changes are off by 38%, 20%, 38%, 48% and 43% of their mean size (mark 50%); the sign is right in 10, 11, 10, 9 and 10 of 11 (mark 80%). That passes.", "A finer k-mesh moved a soft mode's force constant by up to 0.1 eV/Å² in rutile, anatase and SrTiO₃, which is about 3% of a permittivity of 100, and 30% of one of 1,000. Equivalent axes can differ by as much. Four cases were repeated whole on finer meshes, which moved their gaps by under 1%.", "In the first 63 repeats in Quantum ESPRESSO, with other potentials, PBEsol's 1/ε differed by a median 3%. Soft crystals differed more: KTaO₃'s permittivity was about 330 here and 2,500 there, and BaO's 109 and 75.", "A doped cell is one arrangement, and not an average over them. So the arrangement, and the cell's shape, can decide the sign of a change, and of a trend with the share.", "The learned potential slightly favours polar forms. Of the first 135 cells that were searched again from another seed, two ended lower, by 1 and 4 meV per formula unit. "], "doubts": ["Some of these results are doubtful; see the notes after them."], "principal_static_permittivities": {"PBEsol": [39.6, 313, 343], "LDA": [35.9, 180, 182]}, "optical_permittivity_along_a_b_c": {"PBEsol": [4.26, 4.3, 4.3], "LDA": [4.28, 4.33, 4.33]}, "along c (the most polarisable axis in PBEsol)": {"static_permittivity's_numerical_range": {"PBEsol": [162, "no upper bound"], "LDA": [121, 429]}, "permittivity_between_fields_of_±1_MV_per_cm": {"PBEsol": 106, "LDA": 103}, "polarisation_gained_in_each_field_uC_per_cm2": {"PBEsol": [9.26, 9.26], "LDA": [9.07, 9.07]}, "energy_stored_in_each_field_J_per_cm3": {"PBEsol": [2.11, 2.11], "LDA": [2.61, 2.61]}}, "soft_mode_along_a_b_c_per_cm": {"PBEsol": [106, 26, 26], "LDA": [136, 33, 33]}, "its_share_of_the_ions'_permittivity": {"PBEsol": [0.11, 0.47, 0.47], "LDA": [0.19, 0.38, 0.38]}, "the_cell's_lowest_and_highest_optical_vibration_per_cm": {"PBEsol": [26, 385]}, "gap_eV": {"PBEsol": 1.98, "LDA": 1.83, "HSE06": 3.34, "dielectric-dependent hybrid": 3.93}, "dielectric-dependent_hybrid's_share_of_exact_exchange": 0.235, "space_group": {"r²SCAN+rVV10": "Fmmm", "PBEsol": "Fmm2, with a polar distortion", "LDA": "Fmm2, with a polar distortion"}, "a_b_c_A": {"PBEsol": [5.473, 5.389, 5.389], "LDA": [5.416, 5.334, 5.334]}, "angles_deg": {"PBEsol": [89.8, 90.0, 90.0], "LDA": [89.8, 90.0, 90.0]}, "volume_per_formula_unit_A3": {"PBEsol": 39.74, "LDA": 38.53}, "polarisation_of_the_ions'_shifts_by_formal_charges_uC_per_cm2": {"PBEsol": 10.4, "LDA": 10.5}, "saddles_that_it_left": {"PBEsol": ["Fmmm, with a vibration of 72i per cm, for a gain of 1.58 meV per formula unit"]}, "notes_on_the_results": {"doubts": ["In r²SCAN+rVV10, PBEsol and the LDA a vibration that carries a dipole is so soft that the static permittivity along c (the most polarisable axis in PBEsol) is uncertain by more than 20%.", "The cell has a polar distortion in PBEsol and the LDA but not in r²SCAN+rVV10, so their static permittivities lie on opposite sides of a polar instability.", "In PBEsol a field of 1 MV/cm seems to switch the cell to another polarisation or form, which may even lie slightly lower, so the permittivity between the fields includes that jump, and may not be reversible.", "In PBEsol and the LDA the cell is polar, so its permittivity may be a frozen ferroelectric's, and far from that at room temperature.", "In r²SCAN+rVV10 a vibration is so flat that the space group, and the directions of any tilts or polarisation, aren't settled."]}, "run_times": ["a search with the learned potential PET-MAD, 3 runs (16 to 32 atoms): 34 to 72 s each on 16 vCPUs (AMD EPYC, Intel Xeon).", "PBEsol relaxation in VASP, 3 runs (32 atoms): 503 to 1,081 s each on 32 vCPUs (AMD EPYC, Intel Xeon).", "PBEsol forces on displaced atoms in VASP, 8 runs (32 atoms): 1,262 to 2,209 s each on 32 vCPUs (AMD EPYC, Intel Xeon).", "r²SCAN+rVV10 relaxation in VASP, 3 runs (32 atoms): 1,860 to 2,336 s each on 32 vCPUs (AMD EPYC).", "PBEsol permittivity and Born charges by perturbation theory in VASP, 2 runs (32 atoms): 2,505 to 2,955 s each on 32 vCPUs (AMD EPYC, Intel Xeon).", "r²SCAN+rVV10 forces on displaced atoms in VASP, 10 runs (32 atoms): 815 to 3,444 s each on 32 vCPUs (AMD EPYC, Intel Xeon).", "r²SCAN+rVV10 relaxation under constant forces in VASP, 3 runs (32 atoms): 4,214 to 5,808 s each on 32 vCPUs (Intel Xeon).", "r²SCAN+rVV10 levels on a fine mesh in VASP (32 atoms): 697 s on 32 vCPUs (Intel Xeon).", "PBEsol relaxation under constant forces in VASP, 2 runs (32 atoms): 1,004 to 1,331 s each on 32 vCPUs (AMD EPYC).", "PBEsol levels on a fine mesh in VASP, 2 runs (32 atoms): 376 to 432 s each on 32 vCPUs (Intel Xeon).", "LDA relaxation in VASP (32 atoms): 529 s on 32 vCPUs (Intel Xeon).", "LDA forces on displaced atoms in VASP, 6 runs (32 atoms): 258 to 1,585 s each on 32 vCPUs (AMD EPYC, Intel Xeon).", "LDA permittivity and Born charges by perturbation theory in VASP (32 atoms): 1,706 s on 32 vCPUs (AMD EPYC).", "LDA relaxation under constant forces in VASP, 2 runs (32 atoms): 547 to 1,231 s each on 32 vCPUs (AMD EPYC, Intel Xeon).", "LDA levels on a fine mesh in VASP (32 atoms): 511 s on 32 vCPUs (Intel Xeon).", "HSE06 single point in VASP, 3 runs (16 to 32 atoms): 238 to 2,106 s each on 32 vCPUs (AMD EPYC, Intel Xeon).", "dielectric-dependent hybrid single point in VASP (32 atoms): 2,029 s on 32 vCPUs (AMD EPYC).", "PBEsol relaxation in VASP, 4 runs (16 atoms): 96 to 214 s each on 16 vCPUs (AMD EPYC).", "PBEsol forces on displaced atoms in VASP, 2 runs (16 atoms): 248 to 486 s each on 16 vCPUs (AMD EPYC).", "r²SCAN+rVV10 relaxation in VASP, 2 runs (16 atoms): 951 to 1,218 s each on 16 vCPUs (AMD EPYC).", "PBEsol permittivity and Born charges by perturbation theory in VASP, 2 runs (16 atoms): 528 to 1,070 s each on 16 vCPUs (AMD EPYC).", "r²SCAN+rVV10 forces on displaced atoms in VASP, 3 runs (16 atoms): 663 to 1,448 s each on 16 vCPUs (AMD EPYC).", "LDA relaxation in VASP, 2 runs (16 atoms): 184 to 287 s each on 16 vCPUs (AMD EPYC).", "LDA forces on displaced atoms in VASP, 2 runs (16 atoms): 131 to 439 s each on 16 vCPUs (AMD EPYC).", "PBEsol levels on a fine mesh in VASP, 2 runs (16 atoms): 185 to 188 s each on 16 vCPUs (AMD EPYC)."]}